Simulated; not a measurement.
{"formula": "Mo4Cr5", "space_group": "I4/mmm", "property": "electric field gradients and quadrupole couplings", "method": {"name": "r²SCAN", "program": "dft", "known_error": "In our tests on 74 crystals, none a known magnet or with a U, 83 quadrupole couplings lay typically 10% from the measured ones, but small ones can be far off, and in four salts with nearly degenerate d orbitals Fe's Mössbauer splittings were mostly 1.6 to 3 times too large."}, "notes": ["The gradients are for atoms at rest. Vzz is the tensor's principal value of largest size. A coupling is the size of eQVzz/h, for the isotope's tabulated quadrupole moment Q (Stone, IAEA, INDC(NDS)-0833, 2021). A site's number counts its element's sites in the structure's order.", "The gradients are those of the magnetic state, whose order, uneven filling of the orbitals or slight distortion can give a site a gradient or an asymmetry that the structure's symmetry forbids. Where it makes a site's atoms differ, the largest is given. An NQR line leaves out the hyperfine field of that order, which would split it.", "The remaining notes are on the crystal's structure and ground state.", "r²SCAN puts the magnetic metals Cr, Fe and Co too low in energy beside many of their compounds, so one that has been made can seem unstable, most of all where that element is among its competing phases.", "r²SCAN can give a metal moments that are too large, or that the real one lacks, and can choose the wrong order.", "r²SCAN's large moments on Cr made several metals' volumes over 5% too large in our tests."], "caution": "Some of these results are doubtful; see the notes after them.", "values": {"sites": {"Mo": {"Vzz_1e21_V_per_m2": -2.26, "asymmetry": 0.76, "isotope": "95Mo", "quadrupole_coupling_size_MHz": 1.2, "highest_NQR_line_MHz": 0.331}, "Cr1": {"Vzz_1e21_V_per_m2": 2.64, "asymmetry": 0.0, "Vzz_axis": "along c", "isotope": "53Cr", "quadrupole_coupling_size_MHz": 9.58, "highest_NQR_line_MHz": 4.79}, "Cr2": {"Vzz_1e21_V_per_m2": 0.97, "asymmetry": 0.72, "Vzz_axis": "along c", "isotope": "53Cr", "quadrupole_coupling_size_MHz": 3.52, "highest_NQR_line_MHz": 1.9}}}, "structure": {"cell": {"a": 9.122, "c": 3.061}, "sites": [["Mo", "8i", 0.3299, 0, 0], ["Cr", "2a", 0, 0, 0], ["Cr", "8h", 0.3351, 0.3351, 0]], "relaxed_in": "r²SCAN", "starting_structure": "a calculated one from the Alexandria database"}, "ground_state": {"method": "r²SCAN", "program": "dft", "energy_above_hull_meV_per_atom": 121, "magnetic_order": "antiferromagnetic"}, "notes_on_the_results": {"notes": ["By Löwdin's projections, Cr1's d orbitals hold 4.99 electrons, and dxy + dx²−y² − (dxz + dyz)/2 − dz² is +0.05, with z along the axis of Vzz; Cr2's d orbitals hold 5.06 electrons, and dxy + dx²−y² − (dxz + dyz)/2 − dz² is +0.02, with z along the axis of Vzz. These counts move charge from anions to cations, so they compare only between sites with like neighbours, and to about 0.03 electron. A positive imbalance makes Vzz more positive, but uneven p orbitals, which aren't counted, often outweigh it.", "At Mo, a coarser mesh of k-points may change the gradient by up to a quarter, or by 0.04 × 10²¹ V/m² where it is small."]}, "run_times": {"this_property": ["r²SCAN single point with electric field gradients, 2 runs (18 atoms, spin-polarised): 39 s (352 k-points) and 60 s (700 k-points) on 16 vCPUs (Intel Xeon).", "r²SCAN single point (18 atoms, 352 k-points, spin-polarised): 55 s on 16 vCPUs (Intel Xeon).", "Together these used 41 vCPU-minutes."]}}